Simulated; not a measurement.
{"formula": "MnZn13", "space_group": "C2/m", "property": "plasma frequency and Fermi velocity", "method": {"name": "r²SCAN", "program": "The DFT code and BoltzTraP2 26.3.1", "known_error": "In our tests on 28 metals, its plasma frequencies missed the measured ones by 13% in the median and were mostly too high, most of all in the magnets Fe and FeSn, at 1.7 and 2.6 times the measured."}, "notes": ["BoltzTraP2 interpolated the bands from 2857 irreducible k-points. The sums over the Fermi surface are at 300 K, without spin–orbit coupling. The plasma frequency is Drude's, unscreened. All electrons are taken to have one mean free path λ, which isn't calculated. Correlations that make electrons heavier are left out.", "These are the figures of the magnetic order that is given, and can change much with that order.", "The remaining notes are on the crystal's structure and ground state.", "r²SCAN can give a metal moments that are too large, or that the real one lacks, and can choose the wrong order."], "caution": "The crystal's structure or ground state is in some doubt; see the notes after the results.", "values": {"plasma_frequency_eV": 3.78, "rms_fermi_velocity_1e5_m_per_s": 6.04, "resistivity_times_mean_free_path_1e-16_ohm_m2": 22.6, "lowest_plasma_frequency_eV": 2.54, "highest_plasma_frequency_eV": 4.27, "resistivity_times_mean_free_path_along_best_axis_1e-16_ohm_m2": 18.2, "resistivity_times_mean_free_path_along_worst_axis_1e-16_ohm_m2": 42.2}, "structure": {"cell": {"a": 10.573, "b": 7.714, "c": 5.03, "beta": 100.21}, "sites": [["Mn", "2a", 0, 0, 0], ["Zn", "2c", 0, 0, 0.5], ["Zn", "4i", 0.2286, 0, 0.8788], ["Zn", "4i", 0.3853, 0, 0.5567], ["Zn", "8j", 0.0759, 0.2859, 0.8042], ["Zn", "8j", 0.176, 0.1852, 0.2996]], "relaxed_in": "r²SCAN", "starting_structure": "a calculated one from the Materials Project"}, "ground_state": {"method": "r²SCAN", "program": "dft", "energy_above_hull_meV_per_atom": 11, "magnetic_order": "antiferromagnetic"}, "notes_on_the_results": {"notes": ["The plasma frequency is 4.27 eV along b, 4.26 at 18° from [101] and 2.54 at 21° from [10−1], with a root mean square of 3.78. On their own k-mesh, these sums have 0.22 states per eV and atom at the Fermi level.", "The resistivity times λ is 18.2 × 10⁻¹⁶ Ω m² at 19° from [101], 18.4 along b and 42.2 at 21° from [10−1], with a harmonic mean of 22.6.", "The remaining notes are on the crystal's structure and ground state.", "Learned potentials relaxed some other structures of this formula and put them higher, and DFT didn't calculate them, so one may still be lower."]}, "run_times": {"this_property": ["r²SCAN single point with band energies, 14 runs (28 atoms, 256 k-points, spin-polarised): from 67 s (bands at 55 k-points) to 3.8 min (bands at 540 k-points) on 16 vCPUs (AMD EPYC), summing to 44 min.", "BoltzTraP2, band interpolation and Boltzmann transport, 5 runs (28 atoms): from 4 s (16 bands, 55 irreducible k-points) to 47 s (18 bands, 2,857 irreducible k-points) on 4 vCPUs (Intel Xeon), summing to 74 s.", "Together these used 12 vCPU-hours."]}}